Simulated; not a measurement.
{"formula": "LaNiPtAl", "space_group": "R3m", "property": "orbital make-up of the electronic states", "method": {"name": "r²SCAN, with Löwdin's projections of the states", "program": "our DFT code", "known_error": "In our tests on 61 crystals, our DFT code and VASP agreed within 0.05 eV on a centre and 1 point on a share nine times in ten, but another choice of orbitals often changes a share by 10 to 60% of itself, and typically moves a centre by 0.1 eV, or by 0.3 for an early metal's d and 0.7 for a metal's p."}, "notes": ["Our DFT code projects the states on free atoms' orbitals, made orthogonal by Löwdin's method, and our own script averages over energy, so counts and shares are approximate.", "A shell's centre is the mean energy of the middle 80% of its filled states, over all its element's atoms, and its marks are the means around their 10% and 90% points. Its count includes its share of the bonds, so a formally empty shell has one too.", "Energies are from the Fermi level, and states are counted down to −12 eV, or −17 for La 5d and Al 3p. A shell may have gaps between its marks, so its centre is a mean and needn't be a level. Weight in a distant band can pull a mark far out, and the centre too.", "Densities of states are of both spins, and are converged to about 5%, except beside narrow peaks and in dips. Those at the Fermi level are averaged over about 0.1 eV, so beside a steep edge they take in its tail.", "The rest of the states lies in shells that aren't named, such as most elements' outer s, or in no orbital, as between the atoms. Most metals' empty p shells aren't projected on, so their neighbours' counts and shares take in part of that weight.", "The d shell of La is wide enough to take in part of the neighbours' states, so its weight in the filled states and at the Fermi level can be too high.", "The f shell of La is empty in the free atom, so its count is mixed in from other states, and its weight in the filled states and at the Fermi level depends much on the projection.", "These states are calculated without spin–orbit coupling, which would split Pt 5d."], "structure": {"cell": {"a": 4.264, "c": 15.132}, "sites": [["La", "3a", 0, 0, 0], ["Ni", "3a", 0, 0, 0.1994], ["Pt", "3a", 0, 0, 0.7968], ["Al", "3a", 0, 0, 0.5013]], "relaxed_in": "r²SCAN", "starting_structure": "a calculated one from the Alexandria database"}, "values": {"filled_shells": {"La 5d": {"electrons_per_atom": 2.1, "centre_eV": -2.58, "lower_mark_eV": -5.9, "upper_mark_eV": -0.4}, "La 4f": {"electrons_per_atom": 0.2, "centre_eV": -2.0, "lower_mark_eV": -4.6, "upper_mark_eV": -0.3}, "Ni 3d": {"electrons_per_atom": 8.9, "centre_eV": -1.66, "lower_mark_eV": -3.2, "upper_mark_eV": -1.1}, "Pt 5d": {"electrons_per_atom": 9.0, "centre_eV": -3.92, "lower_mark_eV": -5.2, "upper_mark_eV": -1.9}, "Al 3p": {"electrons_per_atom": 2.2, "centre_eV": -3.18, "lower_mark_eV": -5.8, "upper_mark_eV": -0.5}}, "states_at_the_fermi_level_per_eV_per_atom": 0.6, "mean_states_per_eV_per_atom_in_ranges_from_the_fermi_level": {"−1.5 to 0 eV": 1.08, "−0.3 to 0 eV": 0.49, "0 to 0.3 eV": 0.64, "0 to 1.5 eV": 0.72}, "shares_at_the_fermi_level_percent": {"La 5d": 27, "Al 3p": 27, "Ni 3d": 16, "Pt 5d": 8, "La 4f": 4, "the rest": 18}, "states_at_the_fermi_level_per_eV_per_atom_of_its_element": {"La 5d": 0.64, "La 4f": 0.097, "Ni 3d": 0.38, "Pt 5d": 0.19, "Al 3p": 0.64}}, "ground_state": {"method": "r²SCAN", "program": "our DFT code", "energy_above_hull_meV_per_atom": 110, "magnetic_order": "none"}, "notes_on_the_results": {"notes": ["Within 1.5 eV of the Fermi level the density of states, per eV and atom and averaged over about 0.1 eV, is highest (3.57) at −1.35 eV. It stays above half of that from −2.12 to −1.18 eV, which reaches beyond those 1.5 eV. Within 1.5 eV of the Fermi level it is lowest (0.43) at −0.85 eV."]}, "run_times": {"this_property": ["Our DFT code, r²SCAN single point with density of states (4 atoms, 10×10×10 k-mesh, 18×18×18 k-mesh for the density of states): 94 s on 4 vCPUs (Intel Xeon)."]}}